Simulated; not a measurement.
{"formula": "RbCl", "space_group": "Fm-3m", "property": "an insulator's quasiparticle gap, as photoemission measures it", "method": {"name": "a repeat of G₀W₀, starting from the crystal as relaxed in r²SCAN+rVV10", "program": "VASP 6.6.1", "settings": {"start": "r²SCAN"}, "as_run": ["G₀W₀ was repeated only on a coarser k-mesh and with the smaller bases, with no estimate of the repeat's own error. The corrections for finer meshes and for the largest basis are our DFT code's in both results, and are unchecked."], "by_quantity": ["band gap, least direct gap: G₀W₀ from r²SCAN"], "the_first_calculation_in_general": "One step of many-body perturbation theory corrects a starting functional's band edges for screened exchange and correlation. Excitons, phonons and spin–orbit coupling, which usually lower absorption edges, are left out. Started from r²SCAN it averaged 0.1 eV above 24 simple solids' measured gaps, and started from HSE06 0.3, scattering by 0.2. From r²SCAN, shallow filled d levels left gaps too narrow, by 1.4 eV in CuCl and 0.5 in ZnO, probably partly because our basis is incomplete. Our DFT code calculates the quasiparticle levels. Our own scripts extrapolate them in plane waves and k-points, interpolate the corrections onto the crystal's denser bands, and for heavy atoms may estimate spin–orbit coupling from its effect in r²SCAN."}, "notes": ["VASP repeated G₀W₀ from r²SCAN on the ground state's structure, with its own PAW files, on 27 k-points. VASP also repeated the runs that extrapolate the basis, up to a cutoff of 260 eV in the screening, on a coarse mesh. The corrections for finer meshes and higher cutoffs are our DFT code's."], "caution": "Some of these results are doubtful; see the notes after them.", "structure": {"cell": {"a": 6.547}, "sites": [["Rb", "4a", 0, 0, 0], ["Cl", "4b", 0.5, 0.5, 0.5]], "relaxed_in": "r²SCAN+rVV10", "starting_structure": "a measured one from the Crystallography Open Database"}, "values": {"band_gap_by_G₀W₀_from_r²SCAN_in_eV": 8.33, "least_direct_gap_by_G₀W₀_from_r²SCAN_in_eV": 8.33, "excess_of_the_least_direct_gap_over_the_band_gap_by_G₀W₀_from_r²SCAN_in_eV": 0}, "notes_on_the_results": {"notes": ["Band gap by G₀W₀: 8.33 eV with VASP's runs in place of those of our DFT code, against 8.32 from our DFT code alone.", "G₀W₀ was repeated only on a coarser k-mesh and with the smaller bases, with no estimate of the repeat's own error. The corrections for finer meshes and for the largest basis are our DFT code's in both results, and are unchecked."]}, "run_times": {"this_calculation": ["VASP, G₀W₀@r²SCAN quasiparticle energies with their ground state, 4 runs (2 atoms): from 22 s (2×2×2 k-mesh, 160 bands, 100 eV screening cutoff) to 74 s (2×2×2 k-mesh, 672 bands, 260 eV screening cutoff) on 16 vCPUs (AMD EPYC), summing to 2.7 min."]}}